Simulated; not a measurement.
{"property": "XPS core-level shifts at a defect", "host": "wurtzite AlN", "formula": "AlN", "space_group": "P6_3mc", "defect": "Ca on a site of Al next to Sc on a site of Al", "symbol": "Ca_Al–Sc_Al(-1)", "charge": -1, "series": ["Core-level shifts of Ca in wurtzite AlN", "Core-level shifts of Sc in wurtzite AlN", "Core-level shifts of the host's atoms around a guest on a site of Al next to Sc on a site of Al in wurtzite AlN"], "method": "Every value is calculated by DFT, and not measured, in the plane-wave PAW program VASP 6.6.1. The cell has 160 sites, on a lattice from r²SCAN in our DFT code, with one mean-value k-point, a cutoff of 410 eV and the PAW files Al_GW, Ca_sv, N and Sc_sv. The start is the lowest state of this charge in an earlier search of many sites, shapes and spins, in r²SCAN and HSE06. Its relaxation is in the meta-GGA r²SCAN, as a closed shell. That state's bonds, charges and core levels are used to choose at most three atoms, within 5.5 Å of the defect. On that structure, r²SCAN, the screened hybrid HSE06 and the GGA PBEsol give each one's binding energy as the difference of two total energies (ΔSCF), without and with a whole core hole. Its electron leaves the cell, the valence electrons relax, and the atoms and the other core electrons are held. The hole has no spin, and there is no spin–orbit coupling. Such an energy holds a constant of the PAW file, so only its shift is given, from a reference in the same supercell. Our own code aligns each cell with the perfect one by its far atoms' core levels, and takes out the potential of a charged defect's images, as Kumagai and Oba's point charges (Phys. Rev. B 89, 195205) in the crystal's calculated static permittivity. Bader charges are from critic2, with the smooth valence density summed in the whole density's basins, so they can differ from all-electron ones. The warm-ups start from neutral atoms' density, which in a charged cell draws a harmless warning from VASP's mixer (BRMIX).", "definitions": "A positive shift is to a higher binding energy. It's that between two peaks of one sample, with one Fermi level, in the limit of few defects. A defect that moves the Fermi level also moves all the peaks together, which isn't counted. A charged defect's own potential is counted, with no screening by free carriers or by a nearby defect of the other sign. The initial-state part is from the Kohn–Sham core level in the ground state, and the screening part is the rest, which is negative where the electrons screen the hole better than at the reference. The final state is the one that an SCF with a closed shell reached, and there are no satellites, widths or intensities. Few atoms lie beside a dilute defect, so a shift doesn't show that its peak could be seen. A small v is a vacancy.", "lab_check": "This method missed its lab check, whose mark was a mean miss of 25%. On 36 shifts of a host's atom with one or two known bonds changed, r²SCAN's mean miss was 0.63 eV, or 56% of the measured shifts' mean size (59% in HSE06 and 52% in PBEsol). Of the 34 that were measured at 0.3 eV or more, it gave 33 the right sign and 1 almost no shift, but it gave the smaller shift of Si–H in silicon the wrong sign. All are lines of O, C, Si, Ge or As, so no metal's line was checked, and none was measured at a lone defect in a bulk crystal. They are of the same bond at a surface, at an interface or in a film, where its strain, screening and charge differ. Our shift was too large in 13 of the 14 where our defect was charged (mostly O–H), and too small in 15 of the 22 where it was neutral. On 6 shifts between two forms of a guest, mostly in heavily doped or implanted samples, r²SCAN's mean miss was 2.55 eV (89%), with every sign right. Most of that miss is from two shifts in SiO₂ between forms of opposite charge, which it made about 2.5 times too large.", "known_error": "In our tests in r²SCAN, a cell about twice as large moved 35 shifts at 16 charged defects by a mean 0.02 eV (1.5% of their mean size) and at most 0.08, and 12 shifts at 6 neutral ones by a mean 0.04 eV (6%) and at most 0.15, at a deep defect in silicon. A cutoff of 600 eV with harder PAW files for the light elements moved 20 shifts by a mean 0.01 eV (0.7%). Like atoms' core levels in the perfect cells differ by up to 0.04 eV, and mostly by under 0.01, so a shift of under 0.1 eV means little. Searching 61 defects again, with three times the random moves, found a lower state at 7 of their 183 stable charges (4%).", "lines": [{"line": "Ca 2p", "atom": "Ca1", "which": "the defect's own Ca", "neighbours_in_r²SCAN": "4 N at 2.20 to 2.24 Å", "Bader_charge_in_r²SCAN_e": 1.39, "against": "the line of Ca_Al(-1) in the same crystal", "shift_eV": {"r²SCAN": 0.02, "HSE06": 0.02, "PBEsol": 0.02}, "agreement_between_methods": "The three methods agree that it's within 0.1 eV of zero. They span 0.00 eV.", "parts_in_r²SCAN_eV": {"initial_state": 0.05, "screening": -0.03}, "alignment_and_images_included_in_r²SCAN_eV": 0.01, "reference_sites_in_r²SCAN": [{"neighbours": "4 N at 2.19 to 2.25 Å", "Bader_charge_e": 1.39}]}, {"line": "Sc 2p", "atom": "Sc2", "which": "the defect's own Sc", "neighbours_in_r²SCAN": "5 N at 2.00 to 2.89 Å", "Bader_charge_in_r²SCAN_e": 1.82, "against": "the line of Sc_Al(0) in the same crystal", "shift_eV": {"r²SCAN": -0.76, "HSE06": -0.76, "PBEsol": -0.74}, "agreement_between_methods": "The three methods agree on the sign. They span 0.02 eV, or 3% of their mean size.", "parts_in_r²SCAN_eV": {"initial_state": -0.74, "screening": -0.02}, "alignment_and_images_included_in_r²SCAN_eV": -0.39, "reference_sites_in_r²SCAN": [{"neighbours": "4 N at 2.04 to 2.08 Å", "Bader_charge_e": 1.85}]}, {"line": "N 1s", "atom": "N3", "which": "the N whose bonds the defect changes most, or one of several such, which is on or near a site of its own, 2.0 Å from the nearest part of the defect", "neighbours_in_r²SCAN": "2 Al at 1.82 Å, 1 Sc at 2.00 Å and 1 Ca at 2.20 Å", "Bader_charge_in_r²SCAN_e": -2.13, "against": "the line of N in the perfect crystal", "shift_eV": {"r²SCAN": -1.63, "HSE06": -1.64, "PBEsol": -1.53}, "agreement_between_methods": "The three methods agree on the sign. They span 0.11 eV, or 7% of their mean size.", "parts_in_r²SCAN_eV": {"initial_state": -1.38, "screening": -0.25}, "alignment_and_images_included_in_r²SCAN_eV": -0.38, "reference_sites_in_r²SCAN": [{"neighbours": "4 Al at 1.89 to 1.90 Å", "Bader_charge_e": -2.4}]}], "structure_in_r²SCAN": {"shape": "One Ca lies on a 4-fold site of Al, with 4 N at 2.20 to 2.24 Å. One Sc lies on a 4-fold site of Al, with 5 N at 2.00 to 2.89 Å. Those two atoms are 3.18 Å apart.", "largest_force_eV_per_Å": 0.03, "triplet_above_the_closed_shell_at_this_structure_and_k_point_eV": 5.03, "nearest_and_most_shifted_atoms": {"columns": "atom, x, y and z (Å from the defect's middle), Bader charge (e), and initial-state shift (eV; Al 2p, Ca 2p, N 1s and Sc 2p) from its own site in the perfect crystal, or for one of the defect's own atoms from its reference", "rows": ["Ca1 -0.805 -0.472 1.290 +1.39 +0.05", "Sc2 0.805 0.472 -1.289 +1.82 -0.74", "N3 1.022 0.597 0.697 -2.13 -1.38", "N4 2.490 -0.553 -1.838 -2.26 -0.73", "N5 0.771 2.447 -1.837 -2.26 -0.72", "N6 -0.941 -0.546 -1.758 -2.27 -0.54", "N7 -2.599 0.602 0.621 -2.31 -1.44", "N8 -0.786 -2.566 0.616 -2.31 -1.43", "N9 -0.784 -0.453 3.527 -2.32 -1.13", "N10 0.764 0.446 -4.179 -2.40 +0.07", "Al11 0.771 2.300 -3.696 +2.40 -0.32", "Al12 -0.829 -0.477 -3.649 +2.39 -0.21", "Al13 2.367 -0.483 -3.697 +2.40 -0.34", "Al14 -2.429 0.467 -1.198 +2.40 -0.75", "Al15 -0.816 -2.343 -1.202 +2.40 -0.74", "Al16 3.920 0.429 -1.167 +2.40 -0.44"]}, "references": {"Ca_Al(-1)": "One Ca lies on a 4-fold site of Al, with 4 N at 2.19 to 2.25 Å.", "Sc_Al(0)": "One Sc lies on a 4-fold site of Al, with 4 N at 2.04 to 2.08 Å."}, "primitive_cell_Å": ["3.1071 0.0000 0.0000", "-1.5536 2.6908 0.0000", "0.0000 0.0000 4.9789"], "supercell_matrix": [[-4, 0, 0], [1, -2, 2], [2, 5, 0]], "nearest_image_Å": 12.4}, "run_times": ["r²SCAN relaxation in VASP, with core levels and a triplet's single point, 3 runs (160 atoms): 415 to 696 s each on 16 vCPUs (AMD EPYC).", "r²SCAN relaxation of the perfect cell in VASP, with core levels (160 atoms): 205 s on 16 vCPUs (AMD EPYC).", "r²SCAN single point in VASP, and its Bader charges in critic2, 4 runs (160 atoms): 173 to 268 s each on 16 vCPUs (AMD EPYC, Intel Xeon).", "r²SCAN single points without a core hole and with each, in VASP, from a semilocal warm-up, 4 runs (160 atoms): 313 to 1,109 s each on 16 vCPUs (AMD EPYC, Intel Xeon).", "HSE06 single point without a core hole, in VASP, from a semilocal warm-up, 4 runs (160 atoms): 560 to 735 s each on 16 vCPUs (AMD EPYC, Intel Xeon).", "HSE06 single point with a core hole, in VASP, from a semilocal warm-up, 6 runs (160 atoms): 400 to 961 s each on 16 vCPUs (AMD EPYC, Intel Xeon).", "PBEsol single points without a core hole and with each, in VASP, from a semilocal warm-up, 4 runs (160 atoms): 100 to 382 s each on 16 vCPUs (AMD EPYC, Intel Xeon).", "PBEsol single point without a core hole, in VASP, from a semilocal warm-up (160 atoms): 59 s on 16 vCPUs (Intel Xeon)."]}